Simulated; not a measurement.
{"formula": "AlVO4", "space_group": "P-1", "property": "point defect", "of": {"defect": "F on O's site", "site": ["O", "2i", 0.2529, 0.7972, 0.5326]}, "method": {"name": "HSE06 supercell at one k-point, with the atoms held where r²SCAN left them after a search in PBEsol, and corrected for its size", "program": "VASP 6.6.1, with our DFT code for the band gap and the permittivities, and pydefect 0.10.1 for the correction", "known_error": "Twenty donors' levels were 0.13 eV from measured ones on average, but the eight deeper than 0.1 eV were 0.3 off and the worst 1.2."}, "notes": ["Only the nearest neighbours are listed, so longer bonds may be left out.", "In such a compound of V, HSE06's gap may be too wide as well as too narrow, and the levels' depths err with it.", "The remaining notes are on the crystal's structure and ground state.", "In our tests on thirteen oxides of pentavalent V, the gap in r²SCAN was from 13% narrower than the measured one to 30% wider, and more often wider."], "caution": "Some of these results are doubtful; see the notes after them.", "values": {"host_band_gap_eV": 4.72, "stable_charges": [1, 0], "further_charges_may_be_stable": true, "transition_levels": [{"charges": "+1/0", "above_valence_band_eV": 2.39, "below_conduction_band_eV": 2.33}]}, "structure": {"cell": {"a": 6.523, "b": 7.744, "c": 9.12, "alpha": 96.21, "beta": 107.21, "gamma": 101.43}, "sites": [["Al", "2i", 0.0372, 0.1926, 0.4924], ["Al", "2i", 0.2509, 0.8003, 0.0918], ["Al", "2i", 0.4609, 0.383, 0.7101], ["V", "2i", 0.0029, 0.4963, 0.7552], ["V", "2i", 0.196, 0.1002, 0.8438], ["V", "2i", 0.4831, 0.1997, 0.3751], ["O", "2i", 0.0426, 0.2007, 0.9255], ["O", "2i", 0.0492, 0.0233, 0.6427], ["O", "2i", 0.0492, 0.349, 0.3522], ["O", "2i", 0.1553, 0.3684, 0.6741], ["O", "2i", 0.1594, 0.5976, 0.9319], ["O", "2i", 0.2486, 0.6353, 0.2365], ["O", "2i", 0.2529, 0.7972, 0.5326], ["O", "2i", 0.2577, 0.935, 0.9342], ["O", "2i", 0.3546, 0.2267, 0.5239], ["O", "2i", 0.3582, 0.0093, 0.246], ["O", "2i", 0.4562, 0.2427, 0.8612], ["O", "2i", 0.4778, 0.3818, 0.2852]], "relaxed_in": "r²SCAN", "starting_structure": "a calculated one from the Materials Project"}, "ground_state": {"method": "r²SCAN", "program": "our DFT code", "energy_above_hull_meV_per_atom": 0, "magnetic_order": "none"}, "notes_on_the_results": {"notes": ["Charges from +1 to −1 were calculated, in a supercell of 108 atoms whose images lie 10.7 Å apart. There, at one mean-value k-point, away from Γ, VASP relaxed eleven defect structures with PBEsol, and then, with r²SCAN, the best at each charge that the defect held. A relaxation stops, often at its first step in the second functional, once it is predicted to gain under 4 meV more in the first or 8 meV in the second, and that gain is counted. One that runs out of steps may have up to 50 meV left. The size correction (after Kumagai and Oba) uses a static permittivity of 7.8 to 9.4 by axis. Of three sites it is on the one that is lowest at a charge of +1, by 0.09 and 0.43 eV in PBEsol. Its other charges were started only there, and on another site its levels may differ. Of the twelve sites that O has, only three were calculated.", "VASP then ran HSE06 on two of the defect's structures and on the perfect cell, with the atoms held. Those are the states that were stable in r²SCAN or might become so, and the hybrid hasn't tested any other charge. The valence-band top is the perfect cell's highest level, moved by r²SCAN's step from its k-point to the true top, and the gap of 4.7 eV is HSE06's by our DFT code.", "As the Fermi level rises through the gap, the defect's charge goes from +1 to 0. (+1/0) lies 2.39 eV above the valence-band top and 2.33 eV below the conduction-band bottom. No negative state was found to be stable in the gap.", "Counting from the valence-band top, the study from r²SCAN's energies, in the same gap, has (+1/0) at 2.81 eV.", "At a charge of +1, it has 1 V at 1.81 Å and 1 Al at 1.94 Å, where O had 1 V at 1.67 Å and 1 Al at 1.86 Å. At a charge of 0, with one unpaired electron and 90% of the atoms' spin on one V, it has 1 Al at 1.86 Å and 1 V at 1.91 Å, where O had 1 V at 1.67 Å and 1 Al at 1.86 Å.", "At a charge of +1, HSE06 leaves a force of 0.9 eV/Å, net of any in the perfect cell, on an atom, so that state might gain up to some tenths of an eV by relaxing.", "At a charge of −1 the extra electrons spread widely from each of the search's usual starting structures that settled in PBEsol, whose conduction band lies too low. A DX centre isn't ruled out."]}, "run_times": {"this_property": ["Our DFT code, r²SCAN single point (36 atoms, 24 k-points): 8 s on 16 vCPUs (AMD EPYC).", "Our DFT code, HSE06 single point with band energies (36 atoms, 12 k-points, bands at 4 k-points): 3.2 min on 16 vCPUs (AMD EPYC).", "Our DFT code, r²SCAN single point with band energies (36 atoms, 60 k-points, bands at 4 k-points): 13 s on 16 vCPUs (AMD EPYC).", "Our DFT code, r²SCAN DFPT Γ-point phonons, permittivity and Born charges with their ground state (36 atoms, 24 k-points, further k-points of its own for the field's response): 1.7 min on 16 vCPUs (AMD EPYC).", "pydefect, finite-size charge corrections, 12 runs: 2 s each on 4 vCPUs, summing to 24 s.", "Its runs, timed or not, include those on the perfect crystal, and the semilocal search for the defect's structures."]}}